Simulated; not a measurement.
{"formula": "RbNa3Ga4Se6", "space_group": "C2/m", "property": "band gap", "method": {"name": "HSE06, without phonons or spin–orbit coupling, but for the values that name the coupling", "program": "dft", "known_error": "In our tests on 150 semiconductors to which it gave 1 to 4 eV, HSE06 missed the measured gap by 0.3 eV on average, and was up to about 1 eV too narrow in ionic ones."}, "notes": ["HSE06's band edges were sought on its k-mesh, at points where the ground state's bands lie at or near their edges, and where its own levels pointed to a narrower gap. So a place that symmetry doesn't fix is usually taken from those bands, and is only rough.", "Coordinates of k are in the reciprocal axes of the conventional cell."], "values": {"band_gap_eV": 2.09, "gap_type": "indirect, but nearly direct", "valence_top_at": "near k = (0.16, 0.02, 0.42)", "conduction_bottom_at": "zone-boundary point k = (0, 0, 0.5)", "least_direct_gap_eV": 2.11, "least_direct_gap_at": "zone-boundary point k = (0, 0, 0.5)", "band_gap_with_spin_orbit_eV": 2.07}, "structure": {"cell": {"a": 6.809, "b": 12.159, "c": 8.897, "beta": 105.1}, "sites": [["Rb", "2a", 0, 0, 0], ["Na", "2d", 0, 0.5, 0.5], ["Na", "4g", 0, 0.3358, 0], ["Ga", "8j", 0.0522, 0.1636, 0.6398], ["Se", "4i", 0.2623, 0, 0.7419], ["Se", "8j", 0.2417, 0.1782, 0.2449]], "relaxed_in": "r²SCAN+rVV10", "starting_structure": "a calculated one, made by putting other elements into a structure from the Materials Project or the Crystallography Open Database and relaxing it with the learned potential PET-OMat"}, "ground_state": {"method": "r²SCAN+rVV10", "program": "dft", "energy_above_hull_meV_per_atom": 28, "band_gap_eV": 1.7, "magnetic_order": "none"}, "notes_on_the_results": {"notes": ["At their nearest, the two edges' k-points lie 0.15 Å⁻¹ apart.", "The gap with spin–orbit coupling is HSE06's, less the 0.02 eV that the coupling takes from the gap in r²SCAN on this structure."]}, "run_times": {"this_property": ["HSE06 single point with band energies (14 atoms, 30 k-points, bands at 6 k-points): 37 s on 16 vCPUs (Intel Xeon).", "r²SCAN single point (14 atoms, 30 k-points): 16 s on 4 vCPUs (Intel Xeon).", "r²SCAN single point (14 atoms, 120 k-points): 10 s on 16 vCPUs (Intel Xeon).", "r²SCAN single point with band energies (14 atoms, 30 k-points, bands at 78 k-points): 16 s on 16 vCPUs (Intel Xeon).", "r²SCAN single point with band energies, 2 runs (14 atoms, 30 k-points, bands at 34 k-points): 14 to 31 s each on 4 vCPUs.", "r²SCAN+SOC single point with band energies (14 atoms, 30 k-points, with a search for the band edges over many further k-points): 32 s on 16 vCPUs (Intel Xeon).", "Together these used 29 vCPU-minutes.", "Of these, the runs added for a study of the band edges with spin–orbit coupling (methods run: r²SCAN, r²SCAN+SOC) used 20 vCPU-minutes.", "A calculation may also rest on runs that weren't added for it."]}}